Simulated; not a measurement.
{"formula": "Na2Si3O7·H2O", "space_group": "P2_1/c", "property": "core-level shift in X-ray photoemission", "of": {"line": "Na 1s", "reference": "sodium, in space group 229"}, "method": {"name": "r²SCAN without spin–orbit coupling, with a core electron taken out of one atom in a supercell of 120 atoms, and the valence electrons relaxed (ΔSCF). Our own script subtracts the reference crystal's result", "program": "VASP 6.6.1, with our DFT code and pydefect 0.10.1 for a charged supercell's images", "known_error": "In our tests on 16 lines of oxides with a gap, 11 shifts were 0.4 to 1.5 eV above the measured ones, by 1.1 on average, and the others, which were Ti's and those of the narrow-gap Bi₂O₂Se, were up to 0.8 below them."}, "notes": ["The hole leaves the supercell charged. The screening part includes a correction of +0.77 eV for its periodic images, with the electrons' permittivity of 2.2 to 2.3 that our DFT code gives in r²SCAN.", "Counted from the valence band's top, as the known error's measurements of such crystals are too, a shift tells as much of that top as of the atom's charge. Counted from the Fermi level, as most spectra are, the line would lie higher by up to that top's real distance from the conduction band. The top is r²SCAN's, whose error differs between kinds of state, so a small shift between two crystals with unlike tops may be the functional's.", "The sites of Na are numbered as the structure lists them, and a value without a site is the mean over its atoms.", "A positive shift is a higher binding energy than the reference's. The initial-state part is from the level's depth in the ground state, and the screening part is positive where the hole is screened less well than in the reference. Satellites, vibrations and surfaces are left out.", "The level's depth is from the crystal's own cell, and the screening part from two runs of the supercell with the same settings, with the hole and without. There the hole's atom is a species of its own, and the others may have softer PAW files.", "The reference was calculated at its measured structure.", "The remaining notes are on the crystal's structure and ground state.", "The gap in r²SCAN is typically 20 to 30% too narrow, by our tests."], "structure": {"cell": {"a": 7.302, "b": 12.73, "c": 9.066, "beta": 119.16}, "sites": [["Na", "4e", 0.1471, 0.1684, 0.4946], ["Na", "4e", 0.2955, 0.5777, 0.9643], ["H", "4e", 0.1951, 0.0935, 0.8221], ["H", "4e", 0.1526, 0.0004, 0.6996], ["Si", "4e", 0.2211, 0.6305, 0.5635], ["Si", "4e", 0.2555, 0.1028, 0.179], ["Si", "4e", 0.3571, 0.696, 0.3103], ["O", "4e", 0.0232, 0.1565, 0.0625], ["O", "4e", 0.1138, 0.0756, 0.7044], ["O", "4e", 0.2054, 0.6172, 0.1699], ["O", "4e", 0.2599, 0.5056, 0.5814], ["O", "4e", 0.2912, 0.6805, 0.7489], ["O", "4e", 0.3217, 0.0869, 0.3701], ["O", "4e", 0.3581, 0.6878, 0.4909], ["O", "4e", 0.3959, 0.1874, 0.1392]], "relaxed_in": "r²SCAN", "starting_structure": "a measured one from the Crystallography Open Database"}, "values": {"binding_energy_from_the_valence_band_top_eV": 1069.68, "binding_energy_shift_eV": -2.12, "initial_state_part_eV": -5.14, "screening_part_eV": 3.02, "binding_energy_from_the_valence_band_top_by_site_eV": {"Na1": 1069.89, "Na2": 1069.47}, "binding_energy_shift_by_site_eV": {"Na1": -1.91, "Na2": -2.33}, "initial_state_part_by_site_eV": {"Na1": -4.97, "Na2": -5.31}, "screening_part_by_site_eV": {"Na1": 3.06, "Na2": 2.98}, "counted_from": "the valence band's top", "reference_counted_from": "the Fermi level"}, "ground_state": {"method": "r²SCAN", "program": "our DFT code", "energy_above_hull_meV_per_atom": 5, "magnetic_order": "none"}, "run_times": {"this_property": ["Our DFT code, r²SCAN DFPT permittivity and Born charges with their ground state (60 atoms, 12 k-points, further k-points of its own for the field's response): 45 s on 16 vCPUs (AMD EPYC).", "pydefect, image-charge correction: 2 s on 4 vCPUs (AMD EPYC).", "Its runs, timed or not, include those on its reference."]}}